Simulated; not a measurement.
{"formula": "Y6MnSi2S14", "space_group": "P3", "property": "surface energy and band edges", "of": {"face": "(1 0 -1 0)", "terminations": ["half a plane of Mn, with S at 0.79 Å beneath it as cut", "half a plane of Mn, with S at 0.78 Å beneath it as cut"]}, "method": {"name": "r²SCAN on a slab, with HSE06 for the band edges that are marked so", "program": "dft", "known_error": "Magnets with a gap are untested, and on ten faces of other crystals ionisation energies were on average 0.8 eV too low in r²SCAN and 0.4 eV off in HSE06, and up to 1.7 and 1.1 too low."}, "notes": ["The slab was started in the crystal's magnetic order, and no other was tried at the face.", "The moments are sizes, for each element's outermost atoms, however deep those lie. Each is within a sphere whose radius is about 0.4 of its atom's shortest bond, so a change in that bond at the face changes the value by that alone.", "The cut leaves half of one plane on each side, and a face that ends in a whole plane can have very different values.", "The slab's two sides differ, so its energy and stress are their means, and any pair of numbers is in the order of the terminations.", "The slab's atoms weren't shaken in DFT, so any distortion that orders the orbitals at the face may have been missed. In our tests with a U on six faces whose ions have a choice of orbitals, shaking lowered two surface energies, by 12 and 23%.", "The slab is bare and stoichiometric. A learned potential (PET-OMat) chose its cut and starting positions, from which r²SCAN relaxed it, with its middle held. A reconstruction may have been missed.", "The remaining notes are on the crystal's structure and ground state.", "r²SCAN can choose the wrong magnetic order, or give one to a crystal that really has none."], "caution": "Some of these results are doubtful; see the notes after them.", "structure": {"cell": {"a": 9.864, "c": 5.675}, "sites": [["Y", "3d", 0.1296, 0.3573, 0], ["Y", "3d", 0.3586, 0.229, 0.5053], ["Mn", "1a", 0, 0, 0.2815], ["Si", "1b", "1/3", "2/3", 0.4115], ["Si", "1c", "2/3", "1/3", 0.9192], ["S", "1b", "1/3", "2/3", 0.7812], ["S", "1c", "2/3", "1/3", 0.2883], ["S", "3d", 0.0909, 0.2503, 0.527], ["S", "3d", 0.1066, 0.5841, 0.2637], ["S", "3d", 0.2498, 0.1569, 0.0433], ["S", "3d", 0.5222, 0.1069, 0.77]], "relaxed_in": "r²SCAN", "starting_structure": "a calculated one from the Materials Project", "slab": {"atoms": 138, "thickness_A": 25.6, "surface_cell": {"a": 11.35, "b": 11.38, "gamma": 119.9}}}, "values": {"mean_surface_energy_J_per_m2": 0.75, "ionisation_energy_eV": [4.83, 4.7], "electron_affinity_eV": [3.12, 2.99], "ionisation_energy_hse06_eV": [5.39, 5.27], "electron_affinity_hse06_eV": [2.86, 2.73], "mean_tensile_surface_stress_averaged_over_directions_N_per_m": 0.2, "outer_atoms_move_out_from_slab_middle_A": [{"Mn": -0.24}, {"Mn": -0.09}], "moment_within_spheres_of_topmost_atoms_μB": [{"Mn": 3.93}, {"Mn": 4.02}], "their_moment_within_spheres_in_the_crystal_μB": [{"Mn": 4.25}, {"Mn": 4.25}]}, "ground_state": {"method": "r²SCAN", "program": "dft", "energy_above_hull_meV_per_atom": 0, "magnetic_order": "antiferromagnetic"}, "notes_on_the_results": {"notes": ["The surface stress isn't converged with thickness: a thinner slab gives 0.4 N/m.", "The cut breaks 10.7 Y–S (2.74 to 2.99 Å) and 5.4 Mn–S (2.55 to 2.57 Å) bonds per nm², besides 2.7 Y–Mn (3.35 Å) contacts, for the two new faces together.", "Another cut of this face gives 0.68 J/m², as the mean of its two sides.", "The remaining notes are on the crystal's structure and ground state.", "Without a U, the gap in r²SCAN of a compound with moments on an open d shell can be several times too narrow."]}, "run_times": {"this_property": ["The learned potential PET-OMat, first guess at the structure, which DFT may not use (46 atoms): 11 s on 4 vCPUs (AMD EPYC).", "The learned potential PET-OMat, screening and relaxations of candidate slabs, 5 runs: from 88 s (at most 96 atoms, 1 face) to 6.2 min (at most 200 atoms, 5 faces) on 16 vCPUs, summing to 17 min.", "r²SCAN single point, 23 runs (spin-polarised): from 23 s (46 atoms, 18 k-points) to 21 min (138 atoms, 6 k-points, cell with vacuum) on 16 vCPUs, summing to 1.8 h.", "r²SCAN single point, 6 runs (138 atoms, spin-polarised, cell with vacuum): from 9.2 min to 32 min (both of those: 30 k-points) on 32 vCPUs, summing to 98 min.", "r²SCAN relaxation in a fixed cell, 5 runs (4 k-points, spin-polarised, cell with vacuum): from 87 s (92 atoms, 6 steps) to 5.9 min (138 atoms, 6 steps) on 16 vCPUs, summing to 18 min.", "r²SCAN single point with band energies, 3 runs (spin-polarised): from 45 s (46 atoms, 12 k-points, bands at 1 k-point) to 14 min (138 atoms, 4 k-points, bands at 14 k-points, cell with vacuum) on 16 vCPUs (Intel Xeon), summing to 24 min.", "HSE06 single point with band energies (46 atoms, 8 k-points, bands at 5 k-points, spin-polarised): 8.5 min on 32 vCPUs (AMD EPYC).", "HSE06 single point, 2 runs (92 atoms, 4 k-points, spin-polarised, cell with vacuum): 7.8 to 9.6 min each on 16 vCPUs (AMD EPYC).", "Together these used 105 vCPU-hours.", "These runs were for 8 cuts of its faces together."]}}